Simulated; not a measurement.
{"formula": "Ba3S4I2", "space_group": "C2/c", "property": "point defect", "of": {"defect": "Ba vacancy", "site": ["Ba", "4e", 0, 0.1776, 0.25]}, "method": {"name": "r²SCAN+rVV10 supercell at one k-point, searched from several starting structures in PBEsol, corrected for its size, and set against HSE06's band edges", "program": "VASP 6.6.1, with our DFT code for the band edges and the permittivity, and pydefect 0.10.1 for the correction"}, "notes": ["Charges from +2 to −2 were calculated, in a supercell of 54 atoms whose images lie 10.1 Å apart. There, at one mean-value k-point, away from Γ, VASP relaxed 16 defect structures with PBEsol, and then, with r²SCAN+rVV10, the best at each charge that the defect held. A relaxation stops, often at its first step in the second functional, once it is predicted to gain under 4 meV more in the first or 8 meV in the second, and that gain is counted. One that runs out of steps may have up to 50 meV left. The size correction (after Kumagai and Oba) uses a static permittivity of 8.4 to 9.7 by axis. Of two sites it is on the one that is lowest at a charge of 0, by 0.27 eV in PBEsol. Its other charges were started only there, and on another site its levels may differ.", "Two or more of the vacancy's holes can bond the anions around it in many ways, and the search began from few of those. In our tests on cations' vacancies a wider one lowered some states by over 1 eV, and changed the stable charges of 25 of 38, mostly by adding a positive one low in the gap. So at the charges that hold that many holes the energy may be too high, and a stable charge or a level may be missing or wrong.", "The remaining notes are on the crystal's structure and ground state.", "The gap in r²SCAN+rVV10 is typically 20 to 30% too narrow, by our tests."], "caution": "Some of these results are doubtful; see the notes after them.", "values": {"host_band_gap_eV": 3.25, "stable_charges": [1, 0, -1, -2], "further_charges_may_be_stable": true, "transition_levels": [{"charges": "+1/0", "above_valence_band_eV": 0.37, "below_conduction_band_eV": 2.88}, {"charges": "0/-1", "above_valence_band_eV": 0.75, "below_conduction_band_eV": 2.51}, {"charges": "-1/-2", "above_valence_band_eV": 1.2, "below_conduction_band_eV": 2.05}], "formation_energy_with_fermi_level_at_valence_band_top_eV": {"+1": 1.76, "0": 2.13, "-1": 2.88, "-2": 4.08}, "formation_energy_with_fermi_level_in_mid_gap_eV": 0.83, "growth_for_these_energies": {"chemical_potentials_from_elements_at_0_K_eV": {"Ba": -4.7}, "in_equilibrium_with": ["solid BaS from the Materials Project", "solid BaS₃ from the Materials Project"]}, "unpaired_electrons": {"+1": 3, "0": 2, "-1": 1, "-2": 0}}, "structure": {"cell": {"a": 14.568, "b": 10.126, "c": 8.216, "beta": 101.91}, "sites": [["Ba", "4e", 0, 0.1776, 0.25], ["Ba", "8f", 0.1725, 0.4114, 0.7408], ["S", "8f", 0.0335, 0.4078, 0.9959], ["S", "8f", 0.2014, 0.2901, 0.4001], ["I", "8f", 0.1328, 0.0983, 0.9239]], "relaxed_in": "r²SCAN+rVV10", "starting_structure": "a calculated one from the Open Quantum Materials Database"}, "ground_state": {"method": "r²SCAN+rVV10", "program": "our DFT code", "energy_above_hull_meV_per_atom": 0, "magnetic_order": "none"}, "notes_on_the_results": {"notes": ["Aligned by the mean electrostatic potential, HSE06's valence-band top lies 0.44 eV below r²SCAN+rVV10's, and its conduction-band bottom 0.33 eV above r²SCAN+rVV10's, whose gap is 2.48 eV with the supercell's settings. These values leave out spin–orbit coupling, which hardly changes the ground state's gap. Unless it is said below, a deep level stays put while those edges move, so its depth changes by that edge's shift.", "At a charge of 0, with two unpaired electrons and 77% of the atoms' spin on six S, its 4 nearest S (at first 3.15 to 3.23 Å away) move about 0.1 Å inwards, and its 4 nearest I (at first 3.53 to 3.70 Å away) move about 0.1 Å outwards. At a charge of −1, with one unpaired electron and 74% of the atoms' spin on five S, its 4 nearest S (at first 3.15 to 3.23 Å away) move about 0.05 Å inwards, and its 4 nearest I (at first 3.53 to 3.70 Å away) move about 0.1 Å outwards. At a charge of +1, with three unpaired electrons and 84% of the atoms' spin on eight S, its 4 nearest S (at first 3.15 to 3.23 Å away) move about 0.15 Å inwards, and its 4 nearest I (at first 3.53 to 3.70 Å away) move about 0.1 Å outwards. At a charge of −2, its 4 nearest S (at first 3.15 to 3.23 Å away) move by under 0.05 Å on average, and its 4 nearest I (at first 3.53 to 3.70 Å away) move about 0.1 Å outwards.", "By these energies the crystal can't form from I₂ at 1000 K and 1 bar (−1.06 eV for I), so the growth that needs the least of that gas is taken, whether or not it is the best.", "The following capture's numbers are only for information, and aren't settled, since its level may in truth be shallow. At a charge of −1 the defect can capture an electron from the conduction-band bottom, which frees 2.05 eV. The atoms then move, by 3.3 amu^½ Å in mass-weighted distance, and give 0.28 eV to phonons, so the emission peaks at 1.77 eV. Of that relaxation, 0.14 eV is the correction for the cell's size, mostly for the ions' polarisation beyond it. The motion and its forces are only those within the cell. By the forces that set off that motion, the phonons' mean energy is 33 meV, and so the Huang–Rhys factor is 8.6. That makes the band 0.23 eV wide at half its height in the cold, and 0.30 eV at 300 K. The two states' parabolas cross 2.8 eV up, which is the classical barrier to capture without light. Any error in HSE06's gap passes into these energies.", "These numbers aren't settled, and are only for information. With the Fermi level at the valence-band top, the formation energy came out at 2.82 eV at a charge of +2.", "With the Fermi level less than 1.21 eV below the conduction-band bottom its energy is below zero, so it would form until it had pushed the Fermi level back.", "The level (+1/0) lies inside r²SCAN's own valence band, and would leave the gap if it moved with that edge to HSE06's. The depth of the level (−1/−2) is nearly all the valence-band top's move to HSE06's and the size correction, so it may in truth be shallow. By this method, the last hole at a charge of +1 is bound hardly more deeply, if at all, than one that traps itself in the perfect crystal, which gains 0.36 eV with its self-interaction avoided. So it may belong or pass to the host, and that charge may not be stable. Each charge's spin was chosen at a k-point that splits degenerate levels, and in PBEsol unless another came close there, so a higher one may be the true one. HSE06 often makes so wide a gap too narrow, by a few tenths of an eV or, in the widest, by over 2 eV, so levels may lie further from one edge or both than is given, and one just inside the true gap may be missed. The edges' error also passes into the formation energies of charged states, and of those with a shallow or localised carrier."], "on_the_method": {"known_error": "This sort of defect wasn't checked systematically, but donors' levels deeper than 0.1 eV were 0.4 eV from measured ones on average, and anion vacancies' 0.6 eV; formation energies were 0.5 eV off for Schottky and Frenkel pairs, nearly all in halides, and a like calculation of neutral oxygen vacancies was 0.8 eV off."}}, "run_times": {"this_property": ["Our DFT code, r²SCAN single point (18 atoms, 18 k-points): 14 s on 4 vCPUs (AMD EPYC).", "Our DFT code, r²SCAN single point (18 atoms, 72 k-points): 11 s on 16 vCPUs (AMD EPYC).", "Our DFT code, r²SCAN single point with band energies, 3 runs (18 atoms, 18 k-points): from 10 s (bands at 17 k-points) to 17 s (bands at 68 k-points) on 16 vCPUs (AMD EPYC), summing to 41 s.", "Our DFT code, HSE06 single point with band energies (18 atoms, 18 k-points, bands at 2 k-points): 2.5 min on 32 vCPUs (AMD EPYC).", "Our DFT code, r²SCAN single point with band energies (18 atoms, 36 k-points, bands at 4 k-points): 23 s on 4 vCPUs (AMD EPYC).", "Our DFT code, r²SCAN DFPT Γ-point phonons, permittivity and Born charges with their ground state (18 atoms, 30 k-points, further k-points of its own for the field's response): 71 s on 16 vCPUs (AMD EPYC).", "pydefect, finite-size charge corrections, 17 runs: 2 to 3 s each on 4 vCPUs (AMD EPYC), summing to 42 s.", "Its runs, timed or not, include those on the perfect crystal, and any on an element, but not those behind its hull of competing phases."]}}